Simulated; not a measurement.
{"formula": "Bi25O35(AsO4)", "space_group": "P1", "property": "band gap", "method": {"name": "HSE06, without phonons or spin–orbit coupling", "program": "dft", "known_error": "In our tests HSE06 closed several narrow gaps, of up to 0.3 eV, and an optical one of 0.75 eV. A zero can also be false where the real crystal has a lower symmetry."}, "notes": ["The calculation keeps the crystal's symmetry, so it could miss a gap that needs orbitals or charges to order, or atoms to pair."], "caution": "The crystal's structure or ground state is in some doubt; see the notes after the results.", "structure": {"cell": {"a": 8.931, "b": 8.943, "c": 14.492, "alpha": 90.3, "beta": 90.35, "gamma": 109.74}, "sites": [["Bi", "1a", 0, 0, 0], ["Bi", "1a", 0.0009, 0.6707, 0.5268], ["Bi", "1a", 0.0014, 0.6615, 0.1719], ["Bi", "1a", 0.0905, 0.9031, 0.7522], ["Bi", "1a", 0.1301, 0.4449, 0.356], ["Bi", "1a", 0.158, 0.1175, 0.5233], ["Bi", "1a", 0.2091, 0.061, 0.2706], ["Bi", "1a", 0.237, 0.732, 0.9466], ["Bi", "1a", 0.249, 0.4078, 0.1135], ["Bi", "1a", 0.2838, 0.311, 0.8538], ["Bi", "1a", 0.3354, 0.6497, 0.6956], ["Bi", "1a", 0.4043, 0.8632, 0.4249], ["Bi", "1a", 0.4687, 0.8323, 0.1752], ["Bi", "1a", 0.4882, 0.4921, 0.4983], ["Bi", "1a", 0.492, 0.1656, 0.0216], ["Bi", "1a", 0.5034, 0.1713, 0.676], ["Bi", "1a", 0.5891, 0.3891, 0.2516], ["Bi", "1a", 0.6365, 0.9431, 0.8513], ["Bi", "1a", 0.659, 0.6256, 0.0187], ["Bi", "1a", 0.7097, 0.5691, 0.7732], ["Bi", "1a", 0.7291, 0.2346, 0.4512], ["Bi", "1a", 0.78, 0.7983, 0.3447], ["Bi", "1a", 0.8422, 0.1544, 0.1894], ["Bi", "1a", 0.9035, 0.3639, 0.9318], ["Bi", "1a", 0.9551, 0.3203, 0.6773], ["As", "1a", 0.7331, 0.8954, 0.5987], ["O", "1a", 0.0065, 0.3695, 0.0954], ["O", "1a", 0.0289, 0.5758, 0.6548], ["O", "1a", 0.0349, 0.1968, 0.9001], ["O", "1a", 0.0447, 0.203, 0.2846], ["O", "1a", 0.1288, 0.8928, 0.5971], ["O", "1a", 0.1682, 0.9499, 0.9166], ["O", "1a", 0.163, 0.9699, 0.41], ["O", "1a", 0.1853, 0.4618, 0.7848], ["O", "1a", 0.2282, 0.6549, 0.474], ["O", "1a", 0.2301, 0.7668, 0.0972], ["O", "1a", 0.2284, 0.1392, 0.7286], ["O", "1a", 0.2329, 0.1747, 0.0836], ["O", "1a", 0.2957, 0.3451, 0.4094], ["O", "1a", 0.297, 0.8312, 0.7736], ["O", "1a", 0.3086, 0.8246, 0.2842], ["O", "1a", 0.3177, 0.496, 0.9821], ["O", "1a", 0.414, 0.1939, 0.5434], ["O", "1a", 0.4752, 0.875, 0.9682], ["O", "1a", 0.5022, 0.4017, 0.718], ["O", "1a", 0.5226, 0.0785, 0.1541], ["O", "1a", 0.5321, 0.6924, 0.3999], ["O", "1a", 0.5343, 0.6953, 0.7938], ["O", "1a", 0.5403, 0.8881, 0.5984], ["O", "1a", 0.6037, 0.3917, 0.0965], ["O", "1a", 0.6646, 0.4465, 0.4185], ["O", "1a", 0.6613, 0.47, 0.91], ["O", "1a", 0.6798, 0.9565, 0.2856], ["O", "1a", 0.7165, 0.6338, 0.2282], ["O", "1a", 0.7298, 0.1565, 0.9758], ["O", "1a", 0.7305, 0.2887, 0.5975], ["O", "1a", 0.7387, 0.7068, 0.596], ["O", "1a", 0.7985, 0.332, 0.2729], ["O", "1a", 0.7945, 0.8418, 0.9093], ["O", "1a", 0.8059, 0.3306, 0.7859], ["O", "1a", 0.8244, 0.9933, 0.5029], ["O", "1a", 0.8282, 0.9913, 0.6947], ["O", "1a", 0.9113, 0.6856, 0.0409], ["O", "1a", 0.974, 0.3699, 0.468], ["O", "1a", 0.9966, 0.8919, 0.2189]], "relaxed_in": "r²SCAN", "starting_structure": "a guess, made by putting other elements into another crystal's structure, and relaxing or resizing it with learned potentials"}, "values": {"band_gap_eV": 0.0, "band_gap_with_spin_orbit_eV": null}, "ground_state": {"method": "r²SCAN", "program": "dft", "energy_above_hull_meV_per_atom": 30, "band_gap_eV": 0.0, "band_gap_with_spin_orbit_eV": 0.0, "magnetic_order": "none"}, "notes_on_the_results": {"notes": ["HSE06 with spin–orbit coupling wasn't run, since it would probably need more memory than a run is given here.", "The remaining notes are on the crystal's structure and ground state.", "The ground state's Fermi level lies about 0.3 eV above a gap of about 2.8 eV, with 2 electrons between them for every 65 atoms. A functional without exact exchange, or a high symmetry, can spread out a carrier that the real crystal traps."]}, "run_times": {"this_property": ["HSE06 single point with band energies (65 atoms, 4 k-points, bands at 11 k-points): 6.0 min on 32 vCPUs (Intel Xeon)."]}}